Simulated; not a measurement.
{"formula": "Pb2SmAl3O8", "space_group": "Pn-3m", "property": "point defect", "of": {"defect": "Sm vacancy"}, "method": {"name": "r²SCAN supercell at one k-point, searched from several starting structures in PBEsol, corrected for its size, and set against HSE06's band edges", "program": "VASP 6.6.1, with our DFT code for the band edges and the permittivity, and pydefect 0.10.1 for the correction"}, "notes": ["Only the nearest neighbours are listed, so longer bonds may be left out.", "The remaining notes are on the crystal's structure and ground state.", "Sm is calculated as trivalent, with its 4f electrons held in the core, so their moment and levels are left out. Its PAW file is pslibrary's, regenerated with an added f projector that was set by agreement with VASP.", "Sm's empty 4f level may really lie below the conduction band, and narrow the gap.", "The gap in r²SCAN is usually too narrow, unless a real 4f level lies inside it.", "With spin–orbit coupling a gap in r²SCAN is usually too narrow, so it needn't be nearer the real one than the gap without.", "The ground state's values with spin–orbit coupling are our DFT code's without it, plus the changes that VASP finds in r²SCAN, since our DFT code can't add it with our PAW files that hold 4f electrons in the core."], "caution": "Some of these results are doubtful; see the notes after them.", "structure": {"origin_choice": 2, "cell": {"a": 9.506}, "sites": [["Pb", "8e", 0.3832, 0.3832, 0.3832], ["Sm", "4b", 0, 0, 0], ["Al", "12f", 0.5, 0.25, 0.75], ["O", "8e", 0.1404, 0.1404, 0.1404], ["O", "24k", 0.0928, 0.0928, 0.7642]], "relaxed_in": "r²SCAN", "starting_structure": "a measured one from the Crystallography Open Database"}, "values": {"stable_charges": null, "transition_levels": null, "formation_energy_with_fermi_level_at_valence_band_top_eV": null, "formation_energy_with_fermi_level_in_mid_gap_eV": null}, "ground_state": {"method": "r²SCAN", "program": "our DFT code", "energy_above_hull_meV_per_atom": 18, "magnetic_order_without_4f_moments": "none"}, "notes_on_the_results": {"notes": ["Charges from +3 to −3 were calculated, in a supercell of 56 atoms whose images lie 9.5 Å apart. There, at one mean-value k-point, away from Γ, VASP relaxed 38 defect structures with PBEsol, and then, with r²SCAN, the best at each charge that the defect held. A relaxation stops, often at its first step in the second functional, once it is predicted to gain under 4 meV more in the first or 8 meV in the second, and that gain is counted. One that runs out of steps may have up to 50 meV left. The size correction (after Kumagai and Oba) uses a static permittivity of 14.6.", "The band edges are HSE06's, by our DFT code, 4.1 eV apart. Aligned by the mean electrostatic potential, HSE06's valence-band top lies 0.47 eV below r²SCAN's, and its conduction-band bottom 0.24 eV above r²SCAN's, whose gap is 3.37 eV with the supercell's settings. These values leave out spin–orbit coupling, which narrows the ground state's gap by 0.46 eV. The 4f electrons of Sm are held in the core, so any band edge, level or trapping that they would bring is left out. Unless it is said below, a deep level stays put while those edges move, so its depth changes by that edge's shift.", "The defect's levels aren't settled, since at a charge of +3, +2, +1, 0 and −1 the whole cell rearranged. Started from the same rearrangement, the perfect supercell falls by 0.14 eV in PBEsol, so at the search's rough settings the crystal itself isn't stable.", "The study goes on without counting those runs of the defect, so none of the numbers below is settled. That leaves no calculated state at a charge of +3, though one there may be stable. It may lie far lower, so any formation energy below may be far too high, and any charge beyond those that were calculated is a guess. Started from the distortion around one of the defect's states, the perfect supercell falls by 0.14 eV in PBEsol, and each state's energy may hold a gain of that kind. As the Fermi level rises through the gap, the defect's charge goes from 0 to −1, then −2, then −3. (0/−1) isn't settled: at a charge of 0, a state that holds its hole may be missing. (−1/−2) isn't settled: it comes out 1.05 eV above the valence-band top and 3.03 eV below the conduction-band bottom, but would move towards the trapped hole's level by as much as that one is too deep. The crossing (−1/−3) doesn't depend on that, and lies 1.45 eV above the valence-band top. (−2/−3) lies 1.86 eV above the valence-band top and 2.22 eV below the conduction-band bottom: its hole traps itself on a single O (one with 3 Pb neighbours). That comes from the closed shell's own orbital, counted from the band edge, which avoids the self-interaction that spreads such a carrier. This level moves with that edge, so HSE06's shift is no part of its depth. It isn't known whether the defect can turn positive.", "At a charge of −3, its 8 nearest O (at first 2.31 to 2.57 Å away) move by 0.1 to 0.3 Å outwards. At a charge of −1, one O atom nearby moves 2.0 Å, and then has 1 O at 1.52 Å. At a charge of −2 the defect has the trapped hole. 82% of its orbital is on one O. The O's 3 bonds to Pb, of 2.23 Å, lengthen by 0.16 Å.", "Formation energy, not settled: 3.56 eV with the Fermi level in mid-gap (6.61 eV or less at the valence-band top and −2.55 eV at the conduction-band bottom), under the conditions of growth that favour the defect most, with a chemical potential, counted from the element at 0 K, of −8.14 eV for Sm, in equilibrium with O₂ gas at 1000 K and 1 bar, solid Al₂O₃ from the Materials Project and solid SmAlO₃ from the Materials Project. Under the conditions that favour it least, it costs 2.09 eV more. Where the energy is below zero, the defect would form until it had moved the Fermi level. These energies put the crystal 18 meV per atom above its competing phases of other formulas, which is within the functional's error, so it is taken as level with them, which narrows the chemical potentials' range or fixes them.", "At a charge of −2 the defect can capture an electron from the conduction-band bottom, which frees 2.22 eV. Its luminescence isn't settled, since its levels aren't, so these numbers are only for information. The atoms then move, by 5.4 amu^½ Å in mass-weighted distance, and give 1.18 eV to phonons, so the emission peaks at 1.04 eV. Of that relaxation, 0.38 eV is the correction for the cell's size, mostly for the ions' polarisation beyond it. The motion and its forces are only those within the cell. By the forces that set off that motion, the phonons' mean energy is 32 meV, and so the Huang–Rhys factor is 36. That makes the band 0.46 eV wide at half its height in the cold, and 0.62 eV at 300 K. The two states' parabolas cross 0.23 eV up, which is the classical barrier to capture without light. Any error in HSE06's gap passes into these energies.", "At a charge of +3, +2, +1, 0 and −1 at least one starting structure didn't settle, or rearranged the whole cell, and is left out. At a charge of −1 or above, the vacancy's holes can bond the anions around it in many ways. So further starting structures brought those anions together, or moved one towards the empty site. The most promising new structures, if any, were also relaxed in r²SCAN, and count where it finds them clearly lower. A still lower one isn't ruled out.", "These further numbers aren't settled. States at a charge of +3, +2, +1, 0 and −1 aren't counted, since the whole cell rearranged. If they are counted, then by r²SCAN's own states, at +3, +2, +1, 0, −1, −2 and −3, without the trapped one, (+3/+2) lies 0.30 eV above the valence-band top, (+2/+1) lies 0.65 eV above the valence-band top, (+1/0) lies 1.11 eV above the valence-band top, (0/−1) lies 1.19 eV above the valence-band top and (−1/−3) lies 1.57 eV above the valence-band top. A rearranged cell's energy may include the 0.14 eV that the perfect supercell gains too.", "The remaining notes are on the crystal's structure and ground state.", "The ground state's band edges weren't searched for again with spin–orbit coupling, so its gap with that may be too wide."], "on_the_method": {"known_error": "This sort of defect wasn't checked systematically, but donors' levels deeper than 0.1 eV were 0.4 eV from measured ones on average, and anion vacancies' 0.6 eV; formation energies were 0.5 eV off for Schottky and Frenkel pairs, nearly all in halides, and a like calculation of neutral oxygen vacancies was 0.8 eV off."}}, "run_times": {"this_property": ["Our DFT code, r²SCAN single point (56 atoms, 3×3×3 k-mesh): 30 s on 4 vCPUs (Intel Xeon).", "Our DFT code, HSE06 single point with band energies (56 atoms, 2×2×2 k-mesh, bands at 1 k-point): 3.1 min on 32 vCPUs (Intel Xeon).", "Our DFT code, r²SCAN single point with band energies (56 atoms, 3×3×3 k-mesh, bands at 4 k-points): 13 s on 16 vCPUs (Intel Xeon).", "Our DFT code, r²SCAN DFPT Γ-point phonons, permittivity and Born charges with their ground state (56 atoms, 3×3×3 k-mesh): 25 min on 16 vCPUs (AMD EPYC).", "pydefect, finite-size charge corrections, 55 runs: 2 to 4 s each on 4 vCPUs (AMD EPYC), summing to 2.1 min.", "Its runs, timed or not, include those on the perfect crystal, and any on an element, but not those behind its hull of competing phases."]}}